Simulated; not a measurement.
{"formula": "Au3Sn2", "space_group": "Fdd2", "property": "Mössbauer parameters", "of": {"nucleus": "119Sn"}, "method": {"name": "r²SCAN", "program": "dft", "known_error": "In our tests its isomer shifts missed 27 measured ones by 0.12 mm/s on average, and its splittings were typically a quarter off, and too large for tin(II)."}, "notes": ["The parameters are for atoms at rest. Velocities are for the γ ray of 23.87 keV. The splitting has the sign of eQVzz, for the excited level's tabulated quadrupole moment Q of −132 mb (Stone, IAEA, INDC(NDS)-0833, 2021).", "The isomer shift is against CaSnO₃ or SnO₂, from the density at the nucleus by a straight line that is fitted to the measured shifts of 27 sites. How well it ranks similar crystals hasn't been tested.", "Spin–orbit coupling is left out, which can move the gradients at and beside Au and Sn. In our tests it moved some heavy elements' by next to nothing, and Bi's in Bi₂Se₃ by over half.", "Where the asymmetry is near 1, the signs and Vzz's axis say little."], "structure": {"cell": {"a": 8.602, "b": 14.182, "c": 6.933}, "sites": [["Au", "8a", 0, 0, 0], ["Au", "16b", 0.0247, 0.1005, 0.3868], ["Sn", "16b", 0.0625, 0.2079, 0.9268]], "relaxed_in": "r²SCAN", "starting_structure": "a calculated one from the Alexandria database"}, "values": {"sites": {"Sn": {"isomer_shift_mm_per_s": 2.68, "quadrupole_splitting_mm_per_s": 0.25, "Vzz_1e21_V_per_m2": -2.66, "asymmetry": 0.86, "Vzz_axis": "at 55° to its shortest bond (to Au)"}}}, "ground_state": {"method": "r²SCAN", "program": "dft", "energy_above_hull_meV_per_atom": 60, "magnetic_order": "none"}, "notes_on_the_results": {"notes": ["By Löwdin's projections, Sn's valence shell holds 1.76 s and 2.56 p electrons, of which the p orbital along the axis of Vzz holds 0.87 electrons, and the two across it 0.84 each on average. These counts move charge from anions to cations, so they compare only between sites with like neighbours, and to about 0.03 electron. In our tests an imbalance of under 0.2 electron followed the gradient poorly. In a few test crystals an s electron was worth about +3.6 mm/s of shift, and a p electron −0.4."]}, "run_times": {"this_property": ["r²SCAN single point with electric field gradients, 2 runs (10 atoms): 34 s (972 k-points) and 69 s (2,025 k-points) on 16 vCPUs (Intel Xeon).", "r²SCAN single point (10 atoms, 432 k-points): 82 s on 4 vCPUs (Intel Xeon).", "Together these used 33 vCPU-minutes."]}}